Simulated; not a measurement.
{"formula": "BaSrCuAl", "space_group": "R3m", "property": "orbital make-up of the electronic states", "method": {"name": "r²SCAN+rVV10, with Löwdin's projections of the states", "program": "our DFT code", "known_error": "In our tests on 61 crystals, our DFT code and VASP agreed within 0.05 eV on a centre and 1 point on a share nine times in ten, but another choice of orbitals often changes a share by 10 to 60% of itself, and typically moves a centre by 0.1 eV, or by 0.3 for an early metal's d and 0.7 for a metal's p."}, "notes": ["Our DFT code projects the states on free atoms' orbitals, made orthogonal by Löwdin's method, and our own script averages over energy, so counts and shares are approximate.", "A shell's centre is the mean energy of the middle 80% of its filled states, over all its element's atoms, and its marks are the means around their 10% and 90% points. Its count includes its share of the bonds, so a formally empty shell has one too.", "Energies are from the Fermi level, and states are counted down to −12 eV, or −17 for Ba 5p and Al 3p. A shell may have gaps between its marks, so its centre is a mean and needn't be a level. Weight in a distant band can pull a mark far out, and the centre too.", "Densities of states are of both spins, and are converged to about 5%, except beside narrow peaks and in dips. Those at the Fermi level are averaged over about 0.1 eV, so beside a steep edge they take in its tail.", "The rest of the states lies in shells that aren't named, such as most elements' outer s, or in no orbital, as between the atoms. Most metals' empty p shells aren't projected on, so their neighbours' counts and shares take in part of that weight.", "The empty d shells of Ba and Sr are projected on for the shares, and not for the counts.", "The d shells of Ba and Sr are wide enough to take in part of the neighbours' states, so their weight at the Fermi level can be too high.", "These states are calculated without spin–orbit coupling, which would split Ba 5p."], "caution": "The crystal's structure or ground state is in some doubt; see the notes after the results.", "structure": {"cell": {"a": 4.415, "c": 25.3}, "sites": [["Ba", "3a", 0, 0, 0], ["Sr", "3a", 0, 0, 0.1746], ["Cu", "3a", 0, 0, 0.4252], ["Al", "3a", 0, 0, 0.7578]], "relaxed_in": "r²SCAN+rVV10", "starting_structure": "a calculated one from the Alexandria database"}, "values": {"filled_shells": {"Ba 5p": {"electrons_per_atom": 6.0, "centre_eV": -14.15, "lower_mark_eV": -14.4, "upper_mark_eV": -14.0}, "Cu 3d": {"electrons_per_atom": 9.8, "centre_eV": -3.03, "lower_mark_eV": -3.4, "upper_mark_eV": -2.7}, "Al 3p": {"electrons_per_atom": 3.1, "centre_eV": -1.53, "lower_mark_eV": -3.9, "upper_mark_eV": -0.1}}, "states_at_the_fermi_level_per_eV_per_atom": 0.93, "mean_states_per_eV_per_atom_in_ranges_from_the_fermi_level": {"−1.5 to 0 eV": 0.66, "−0.3 to 0 eV": 0.98, "0 to 0.3 eV": 0.6, "0 to 1.5 eV": 0.98}, "shares_at_the_fermi_level_percent": {"Al 3p": 36, "Ba 5d": 27, "Sr 4d": 19, "Cu 3d": 4, "the rest": 14}, "states_at_the_fermi_level_per_eV_per_atom_of_its_element": {"Ba 5d": 1.01, "Sr 4d": 0.71, "Cu 3d": 0.13, "Al 3p": 1.35}}, "ground_state": {"method": "r²SCAN+rVV10", "program": "our DFT code", "energy_above_hull_meV_per_atom": 90, "magnetic_order": "ferromagnetic", "kind_of_order_is_decided_in_this_method": false}, "notes_on_the_results": {"notes": ["Within 1.5 eV of the Fermi level the density of states, per eV and atom and averaged over about 0.1 eV, is highest (1.24) at +0.90 eV. Within 1.5 eV of the Fermi level it is lowest (0.29) at the lower end of that range.", "The remaining notes are on the crystal's structure and ground state.", "The magnetic order is undecided, since no order with opposed spins was tried. DFT often gives a metal weak moments that the real one lacks, so this one's may not be real."]}, "run_times": {"this_property": ["Our DFT code, r²SCAN+rVV10 single point with density of states, 8 runs (4 atoms, 17×17×17 k-mesh for the density of states, spin-polarised): from 1.7 min (9×9×9 k-mesh) to 5.7 min (14×14×14 k-mesh) on 16 vCPUs (AMD EPYC), summing to 25 min.", "Of these, the runs added for the analysis of the shells (methods run: r²SCAN+rVV10) used 3.0 vCPU-hours.", "Of these, the runs added for the analysis of the Fermi level (methods run: r²SCAN+rVV10) used 3.6 vCPU-hours.", "A calculation may also rest on runs that weren't added for it."]}}